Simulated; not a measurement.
{"formula": "Ti2Nb6Pt", "space_group": "C2/m", "property": "optical response and colour of a metal", "method": {"name": "r²SCAN", "program": "dft", "known_error": "In our tests on 21 metals, its reflectance near 633 nm missed the measured one by 4 percentage points in the median, but by 19 to 28 in copper, TiN and AuAl₂, and in an earlier test by 38 in VN."}, "notes": ["The spectrum is that of independent particles, without local fields or spin–orbit coupling. The free electrons' damping isn't calculated, but taken as 0.1 eV. The transitions between bands are smeared by 0.1 eV, and their lifetimes, which would smooth peaks and dips, are left out.", "A reflectance is a flat surface's at normal incidence, and the colour is that of its mirror reflection in daylight. They and ε are means over polarisations. The film is free-standing and has that mean ε, and the sunlight is AM1.5G. The sphere is far smaller than the wavelength, and a value for a range is a mean over photon energy.", "The lowest plasmon is taken as the first energy at which ε₁ rises through zero with an ε₂ under 2, or under 5 if that zero is sharp. The strongest peak of energy loss can lie far higher. Over 8 eV ε₁ often grazes zero, so the plasmon can be many eV wide, and another zero could have counted. Its energy hasn't been tested against measurement."], "structure": {"cell": {"a": 13.469, "b": 4.692, "c": 5.35, "beta": 113.19}, "sites": [["Ti", "4i", 0.1116, 0, 0.5495], ["Nb", "4i", 0.2258, 0, 0.121], ["Nb", "4i", 0.3352, 0, 0.6657], ["Nb", "4i", 0.4472, 0, 0.2263], ["Pt", "2a", 0, 0, 0]], "relaxed_in": "r²SCAN", "starting_structure": "a calculated one from the Alexandria database"}, "values": {"unscreened_plasma_energy_of_free_electrons_eV": 3.85, "least_unscreened_plasma_energy_over_polarisations_eV": 3.7, "polarisation_of_plasmon_and_onset": "none, as they are those of the mean ε", "lowest_plasmon_eV": 13.14, "interband_onset_eV": null, "reflectance_percent": {"450 nm": 58, "550 nm": 65, "633 nm": 66, "650 nm": 66}, "permittivity_at_633_nm": {"ε1": -9.5, "ε2": 31}, "interband_ε2": {"0.5 eV": 138, "0.75 eV": 80, "1 eV": 62, "1.25 eV": 48, "1.5 eV": 40, "2 eV": 30, "3 eV": 17, "5 eV": 13}, "plasmonic_quality_−ε1/ε2_at_633_nm": 0.31, "colour_CIELAB": {"L*": 84, "a*": 0, "b*": 6, "C*": 6}, "sunlight_absorbed_by_an_opaque_piece_percent": 32, "daylight_through_a_10_nm_film_percent": 16, "width_of_hyperbolic_range_eV": 0.0, "absorption_of_a_small_sphere_in_water_um2_per_um3": {"400 to 700 nm": 12, "700 to 1350 nm": 3.1}, "mean_interband_ε2_from_800_to_2500_nm": 67}, "ground_state": {"method": "r²SCAN", "program": "dft", "energy_above_hull_meV_per_atom": 77, "magnetic_order": "none", "kind_of_order_is_decided_in_this_method": false}, "notes_on_the_results": {"notes": ["The free electrons' plasma energy is 3.85 eV (4.1 at 51° from c, 3.8 along b and 3.7 at 28° from a). With the transitions between bands, the lowest plasmon lies at 13.14 eV, where the mean ε₁ rises through zero and ε₂, with the free electrons' part, is 1.8.", "The mean ε₂ of the transitions between bands is already over 1 at 0.3 eV, the lowest energy that is looked at, so no onset is given. A clear window, in which it stays under 1 just above the plasmon, is looked for only where the plasmon lies under 5 eV.", "The absorption of a small sphere of it in water has no strong, clear peak between 0.5 and 5 eV, but rises to 38 μm² per μm³ by 5 eV. The sphere's plasmon needs ε₁ near −3.5 and a small ε₂.", "From 3.43 eV to 3.54 eV, ε₁ is negative for one polarisation and positive for another. But to count as hyperbolic it has to be larger in size than ε₂ in both, and no such range is 0.05 eV wide. Within that stretch it comes nearest at 3.48 eV, where ε is −3.4 + 16i at 22° from c and 0.08 + 16i along b."]}, "run_times": {"this_property": ["r²SCAN single point with independent-particle optics (9 atoms, 384 k-points, 153 bands, k·p interpolation between the k-points): 3.4 min on 4 vCPUs (AMD EPYC)."]}}